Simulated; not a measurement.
{"formula": "GdInSe2", "space_group": "R-3m", "property": "effective masses", "method": {"name": "r²SCAN+rVV10 without spin–orbit coupling or phonons, as the bare bands' conductivity masses, averaged over each edge's carriers at 300 K", "program": "The DFT code and BoltzTraP2 26.3.1", "known_error": "We have no test on magnets, whose masses depend strongly on the functional."}, "notes": ["A carrier's mass is the harmonic mean over directions.", "The distance to the next band is the least at one k-point, among the states within 0.1 eV of the edge.", "The masses are averaged over magnetic domains.", "Spin–orbit coupling on its heavy atoms can change the masses markedly.", "The moments are held in their order, which a real crystal may have lost at 300 K. Another order, even of nearly the same energy, can halve or double a heavy mass.", "The remaining notes are on the crystal's structure and ground state.", "r²SCAN+rVV10 can choose the wrong magnetic order, or give one to a crystal that really has none."], "caution": "The crystal's structure or ground state is in some doubt; see the notes after the results.", "values": {"electron_mass_mₑ": 1.1, "electron_masses_by_direction_mₑ": {"in the ab plane": 0.76, "along c": 5.2}, "electron_density_of_states_mass_mₑ": 3.0, "effective_density_of_conduction_states_at_300_K_per_cm3": 1.3e+20, "distance_to_the_next_conduction_band_of_its_spin_eV": 0.03, "hole_mass_mₑ": 0.28, "hole_masses_by_direction_mₑ": {"in the ab plane": 0.45, "along c": 0.16}, "hole_density_of_states_mass_mₑ": 0.31, "effective_density_of_valence_states_at_300_K_per_cm3": 4.3e+18, "distance_to_the_next_valence_band_of_its_spin_eV": 1.51}, "structure": {"cell": {"a": 4.146, "c": 23.002}, "sites": [["Gd", "3a", 0, 0, 0], ["In", "3b", 0, 0, 0.5], ["Se", "6c", 0, 0, 0.2628]], "relaxed_in": "r²SCAN+rVV10", "starting_structure": "a calculated one, made by putting other elements into a structure from the Materials Project or the Crystallography Open Database and relaxing it with the learned potential PET-OMat"}, "ground_state": {"method": "r²SCAN+rVV10", "program": "dft", "energy_above_hull_meV_per_atom": 53, "magnetic_order": "antiferromagnetic"}, "notes_on_the_results": {"notes": ["The magnetic cell is twice as large as the crystal's primitive cell. That folds the bands, so the next band can be the same one, brought from another wavevector.", "The remaining notes are on the crystal's structure and ground state.", "At its size, the gap in r²SCAN+rVV10 is typically 20 to 40% too narrow, by our tests, and can be under half the real one."]}, "run_times": {"this_property": ["r²SCAN+rVV10 single point with band energies, 6 runs (8 atoms, 196 k-points, spin-polarised): from 13 s (bands at 1 k-point) to 43 s (bands at 320 k-points) on 16 vCPUs (Intel Xeon), summing to 2.7 min.", "BoltzTraP2, band interpolation and Boltzmann transport (8 atoms, 20 bands, 582 irreducible k-points): 15 s on 4 vCPUs (AMD EPYC).", "Together these used 44 vCPU-minutes."]}}